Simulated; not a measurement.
{"title": "The residual resistivity of amorphous Ir20Si80", "composition, at.%": {"Ir": 20.0, "Si": 80.0}, "series": ["The residual resistivity of amorphous Ir–Si"], "method": "The Kubo–Greenwood formula, summed by our own script on the levels and velocities of plane-wave PAW DFT in VASP 6.6.1, in r²SCAN, PBEsol and LDA, all on structures that PBEsol relaxed at 400 eV on 2×2×2 k-points. Each method has one self-consistent run on each cell, on 8 other inequivalent k-points, at 400 eV, with a Gaussian smearing of 0.1 eV and the PBE PAW datasets Si and Ir. The runs have no spin, and no moments were tried. A periodic cell conducts perfectly by itself, so each one's conductivity, as a mean over directions, was summed with an added scattering rate η of 0.1 to 0.5 eV (a Lorentzian's half width), and fitted to 1/(ρ + aη) + cη. The result is the cells' mean ρ, and the extrapolation is our own. The atoms are at rest, so it leaves out phonons, as well as grain boundaries, surfaces, spin–orbit coupling and localisation beyond the cell.", "structures found by": "Three glasses of 140 atoms in a cube were quenched on the learned potential PET-MAD-XS, which has no spin, with every mass set to 40 u. Each random packing was held at 4200 K for 4 ps, cooled to 1260 K at a fixed volume, in 20 ps, and then further at zero pressure. The learned potential PET-MAD relaxed its atoms, and PBEsol then relaxed those and its volume. That is a far faster quench than any real one, and a deposited film may be less dense, differently ordered, partly crystalline or of several phases.", "our tests": "We haven't tested the size of the glass's cell, or the speed of its quench.", "lab check": "This method missed its lab check on glasses. r²SCAN (or PBEsol, for one with moments) was off by a factor of 1.5 on average, where our limit for passing is 1.35, against the measured resistivities of 14 amorphous alloys of transition metals with Si, Al or N. It was too low for 12 of them, and sevenfold too low for the richest in Si. It also put two of Ti with Si in the wrong order, among three pairs that differ only in composition. All were of two elements, only one had N, and none had Cu, Ru, Rh, Ir, B, C, O or two transition metals.", "doubts": ["In our lab check, glasses with 65% of Si or more came out too low, by up to sevenfold.", "Some of these results are doubtful; see the notes after them."], "results": {"r²SCAN": {"the residual resistivity, in µΩ·cm": 365, "the same from each cell alone, µΩ·cm": [292, 333, 469], "the same from η of 0.2 to 0.6 eV, µΩ·cm": 363, "states at the Fermi level, per eV and atom": 0.23}, "PBEsol": {"the residual resistivity, in µΩ·cm": 322, "the same from each cell alone, µΩ·cm": [261, 300, 406], "the same from η of 0.2 to 0.6 eV, µΩ·cm": 317, "states at the Fermi level, per eV and atom": 0.26}, "LDA": {"the residual resistivity, in µΩ·cm": 320, "the same from each cell alone, µΩ·cm": [259, 299, 402], "the same from η of 0.2 to 0.6 eV, µΩ·cm": 315, "states at the Fermi level, per eV and atom": 0.26}}, "the methods' range, as % of their mean": 13, "each element's rough share of the states at the Fermi level within the atoms' spheres, in r²SCAN, %": {"Ir": 47, "Si": 53}, "the relaxed cells, in PBEsol": {"density, g/cm³": 6.25, "shortest and typical distance from an atom of the first element to the nearest of the second, Å": {"Ir–Ir": [2.77, 3.11], "Ir–Si": [2.29, 2.37], "Si–Si": [2.28, 2.37]}}, "the first cell": {"vectors, Å": [[13.142, 0.0, 0.0], [0.0, 13.142, 0.0], [0.0, 0.0, 13.142]], "atoms, Å": [["Si", 2.27, 10.62, 6.2], ["Si", 3.98, 7.29, 0.83], ["Si", 10.16, 9.86, 6.69], ["Si", 7.56, 7.76, 6.79], ["Si", 7.94, 5.0, 5.57], ["Si", 8.71, 8.64, 10.56], ["Si", 3.48, 0.29, 12.01], ["Si", 7.21, 6.11, 8.95], ["Si", 10.0, 11.15, 9.94], ["Si", 12.61, 9.87, 6.41], ["Si", 9.67, 13.11, 5.13], ["Si", 13.02, 7.37, 11.37], ["Si", 3.66, 3.41, 6.7], ["Si", 0.84, 9.02, 3.2], ["Si", 2.07, 12.09, 0.37], ["Si", 5.6, 12.64, 10.67], ["Si", 6.28, 2.07, 12.95], ["Si", 8.07, 0.66, 8.48], ["Si", 9.76, 2.66, 10.83], ["Si", 5.61, 6.95, 5.52], ["Si", 11.09, 11.71, 3.79], ["Si", 11.65, 5.29, 7.18], ["Si", 3.64, 5.84, 8.7], ["Si", 12.08, 10.67, 12.82], ["Si", 12.55, 1.85, 3.24], ["Si", 6.6, 3.4, 9.01], ["Si", 12.29, 2.36, 9.63], ["Si", 10.6, 7.64, 12.04], ["Si", 12.89, 4.38, 0.96], ["Si", 2.42, 6.46, 5.94], ["Si", 6.38, 1.13, 6.99], ["Si", 0.71, 2.79, 11.34], ["Si", 8.47, 11.57, 6.46], ["Si", 4.71, 2.05, 8.37], ["Si", 11.42, 8.5, 4.83], ["Si", 5.11, 12.13, 0.06], ["Si", 2.29, 6.93, 12.25], ["Si", 8.76, 7.5, 3.4], ["Si", 11.76, 2.61, 5.36], ["Si", 5.3, 12.55, 5.87], ["Si", 0.13, 6.17, 4.35], ["Si", 10.95, 0.74, 12.79], ["Si", 5.31, 10.11, 6.65], ["Si", 7.92, 10.76, 2.75], ["Si", 13.07, 8.25, 9.21], ["Si", 2.08, 1.23, 1.39], ["Si", 11.6, 5.93, 2.75], ["Si", 11.95, 8.39, 2.15], ["Si", 6.82, 9.3, 1.25], ["Si", 2.05, 4.42, 9.92], ["Si", 6.43, 7.49, 3.0], ["Si", 6.49, 2.2, 4.89], ["Si", 2.83, 1.35, 5.72], ["Si", 3.94, 8.0, 7.98], ["Si", 9.93, 8.26, 8.57], ["Si", 2.45, 10.23, 12.04], ["Si", 5.55, 5.16, 7.65], ["Si", 10.37, 0.47, 2.35], ["Si", 4.91, 3.54, 1.92], ["Si", 0.22, 1.41, 0.01], ["Si", 3.55, 9.58, 9.63], ["Si", 12.37, 12.2, 9.21], ["Si", 8.52, 9.22, 5.08], ["Si", 10.44, 11.28, 1.24], ["Si", 8.6, 3.6, 7.58], ["Si", 3.54, 8.97, 2.6], ["Si", 0.61, 9.05, 12.91], ["Si", 1.1, 10.37, 8.74], ["Si", 5.96, 9.76, 11.07], ["Si", 11.8, 4.62, 10.86], ["Si", 6.6, 12.9, 3.59], ["Si", 10.26, 1.47, 8.31], ["Si", 4.18, 3.02, 4.09], ["Si", 1.27, 7.34, 1.32], ["Si", 7.52, 10.67, 12.54], ["Si", 9.6, 3.22, 2.38], ["Si", 7.15, 7.11, 0.07], ["Si", 0.89, 2.65, 8.08], ["Si", 4.98, 4.62, 12.56], ["Si", 2.43, 4.37, 0.21], ["Si", 7.68, 1.52, 10.74], ["Si", 1.81, 0.48, 7.69], ["Si", 7.17, 2.72, 1.92], ["Si", 3.79, 11.91, 7.62], ["Si", 7.88, 5.0, 1.82], ["Si", 4.45, 5.63, 3.54], ["Si", 7.88, 11.47, 8.76], ["Si", 9.25, 8.56, 0.96], ["Si", 10.02, 6.02, 9.93], ["Si", 9.47, 3.11, 4.93], ["Si", 1.82, 11.91, 10.42], ["Si", 8.35, 5.69, 11.51], ["Si", 3.08, 2.45, 10.74], ["Si", 1.77, 3.23, 4.02], ["Si", 0.04, 12.51, 4.68], ["Si", 9.4, 12.39, 11.92], ["Si", 0.33, 6.78, 7.45], ["Si", 13.01, 12.58, 11.79], ["Si", 4.37, 0.53, 1.64], ["Si", 8.02, 12.88, 1.58], ["Si", 4.52, 6.23, 10.88], ["Si", 6.17, 8.57, 8.65], ["Si", 2.71, 12.0, 4.23], ["Si", 2.07, 10.81, 2.37], ["Si", 4.63, 9.84, 0.48], ["Si", 0.36, 4.2, 5.69], ["Si", 11.55, 0.57, 6.52], ["Si", 10.44, 4.01, 12.76], ["Si", 1.74, 4.87, 2.4], ["Si", 10.33, 6.5, 5.49], ["Si", 6.91, 3.83, 11.32], ["Si", 5.3, 9.25, 4.09], ["Ir", 11.47, 2.38, 1.18], ["Ir", 1.52, 0.93, 3.7], ["Ir", 7.22, 13.07, 12.45], ["Ir", 1.83, 4.75, 7.55], ["Ir", 10.63, 3.87, 8.8], ["Ir", 0.77, 5.17, 11.79], ["Ir", 9.16, 6.1, 7.58], ["Ir", 9.5, 5.28, 3.61], ["Ir", 9.81, 9.99, 12.2], ["Ir", 9.43, 6.13, 0.45], ["Ir", 8.41, 1.4, 3.55], ["Ir", 5.56, 4.48, 5.42], ["Ir", 4.38, 0.61, 4.01], ["Ir", 11.67, 10.02, 8.57], ["Ir", 5.66, 5.8, 1.46], ["Ir", 11.03, 0.48, 10.42], ["Ir", 6.78, 10.87, 4.88], ["Ir", 3.86, 2.45, 13.13], ["Ir", 5.51, 10.93, 9.06], ["Ir", 12.21, 6.66, 0.53], ["Ir", 0.1, 12.03, 7.04], ["Ir", 10.08, 9.58, 3.04], ["Ir", 2.34, 6.93, 3.52], ["Ir", 3.53, 0.31, 9.58], ["Ir", 3.65, 8.52, 5.73], ["Ir", 6.66, 7.44, 10.83], ["Ir", 4.06, 8.46, 11.75], ["Ir", 0.75, 8.23, 5.45]]}, "notes_on_the_results": {"doubts": ["Above about 300 µΩ·cm, localisation and the functionals' too small gaps matter, so the true value may be far higher.", "A relaxation stopped early, with forces of up to 0.11 eV/Å and pressures of up to 0.1 GPa."]}, "run_times": ["melting and quenching, on the learned potential PET-MAD-XS, 3 runs (140 atoms): 872 to 1,548 s each on 4 vCPUs (AMD EPYC, Intel Xeon).", "relaxations with the learned potential PET-MAD, and not DFT, 3 runs (140 atoms): 21 to 31 s each on 4 vCPUs (AMD EPYC, Intel Xeon).", "PBEsol relaxation, in VASP, 8 runs (140 atoms): 704 to 1,785 s each on 32 vCPUs (AMD EPYC, Intel Xeon).", "r²SCAN single point with optical matrix elements, in VASP, 3 runs (140 atoms): 667 to 768 s each on 32 vCPUs (AMD EPYC, Intel Xeon).", "PBEsol single point with optical matrix elements, in VASP, 3 runs (140 atoms): 543 to 916 s each on 32 vCPUs (AMD EPYC).", "LDA single point with optical matrix elements, in VASP, 3 runs (140 atoms): 377 to 620 s each on 32 vCPUs (AMD EPYC)."]}